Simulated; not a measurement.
{"formula": "CuSn2Sb3", "space_group": "Cc", "property": "plasma frequency and Fermi velocity", "method": {"name": "r²SCAN+rVV10", "program": "The DFT code and BoltzTraP2 26.3.1", "known_error": "In our tests on 28 metals, its plasma frequencies missed the measured ones by 13% in the median and were mostly too high, most of all in the magnets Fe and FeSn, at 1.7 and 2.6 times the measured."}, "notes": ["BoltzTraP2 interpolated the bands from 4069 irreducible k-points. The sums over the Fermi surface are at 300 K, without spin–orbit coupling. The plasma frequency is Drude's, unscreened. All electrons are taken to have one mean free path λ, which isn't calculated. Correlations that make electrons heavier are left out."], "caution": "Some of these results are doubtful; see the notes after them.", "structure": {"cell": {"a": 7.728, "b": 13.352, "c": 7.716, "beta": 109.68}, "sites": [["Cu", "4a", 0, 0.0805, 0], ["Sn", "4a", 0.0046, 0.2453, 0.5131], ["Sn", "4a", 0.023, 0.4178, 0.0136], ["Sb", "4a", 0.3488, 0.0826, 0.1227], ["Sb", "4a", 0.3939, 0.2642, 0.6215], ["Sb", "4a", 0.4093, 0.4332, 0.1558]], "relaxed_in": "r²SCAN+rVV10", "starting_structure": "a calculated one from the Alexandria database"}, "values": {"plasma_frequency_eV": 1.04, "rms_fermi_velocity_1e5_m_per_s": 4.62, "resistivity_times_mean_free_path_1e-16_ohm_m2": 222, "lowest_plasma_frequency_eV": 0.75, "highest_plasma_frequency_eV": 1.3, "resistivity_times_mean_free_path_along_best_axis_1e-16_ohm_m2": 149, "resistivity_times_mean_free_path_along_worst_axis_1e-16_ohm_m2": 389}, "ground_state": {"method": "r²SCAN+rVV10", "program": "dft", "energy_above_hull_meV_per_atom": 39, "magnetic_order": "none"}, "notes_on_the_results": {"notes": ["The plasma frequency is 1.30 eV at 10° from the normal to the ab plane, 1.00 at 10° from a and 0.75 along b, with a root mean square of 1.04. On their own k-mesh, these sums have 0.060 states per eV and atom at the Fermi level.", "The resistivity times λ is 149 × 10⁻¹⁶ Ω m² at 9° from the normal to the ab plane, 235 at 9° from a and 389 along b, with a harmonic mean of 222.", "In this method it has few carriers, whose number rests on a slight overlap of the bands, so these figures are only rough."]}, "run_times": {"this_property": ["r²SCAN+rVV10 single point with band energies, 11 runs (12 atoms, 5×5×5 k-mesh): from 30 s (bands at 68 k-points) to 3.5 min (bands at 1,357 k-points) on 16 vCPUs (AMD EPYC), summing to 18 min.", "BoltzTraP2, band interpolation and Boltzmann transport, 4 runs (12 atoms, 6 bands): from 3 s (68 irreducible k-points) to 7 s (1,241 irreducible k-points) on 4 vCPUs (AMD EPYC), summing to 17 s.", "BoltzTraP2, band interpolation and Boltzmann transport (12 atoms, 6 bands, 4,069 irreducible k-points): 36 s on 32 vCPUs (AMD EPYC).", "Together these used 5.2 vCPU-hours."]}}